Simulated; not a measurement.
{"formula": "TiO2", "space_group": "P4_2/mnm", "property": "the band gap in LAK, TASK, mTASK or HLE17, semilocal stand-ins for a hybrid", "method": {"name": "a meta-GGA made for gaps, starting from the crystal as relaxed in r²SCAN", "program": "VASP 6.6.1", "settings": {"functional": "LAK"}, "run_in": "LAK", "in_general": "Each meta-GGA is self-consistent on the ground state's structure and magnetic order, without spin–orbit coupling. In our tests against measured gaps, mean errors for s–p semiconductors and wide-gap insulators were: TASK +0.1 and −0.5 eV, mTASK +0.4 and +0.5, LAK −0.2 and −2.4, HLE17 −0.3 and −1.7, and r²SCAN −0.6 and −2.5. All were low for oxides with empty d shells, and TASK averaged −0.7 in oxides and fluorides. VASP gives the levels, and our own scripts find the band edges. Any check in GPAW calls Libxc through a wrapper of our own for LAK and HLE17, and makes some of its PAW files afresh."}, "values": {"band_gap_in_LAK_in_eV": 2.33, "excess_of_the_least_direct_gap_over_the_band_gap_in_LAK_in_eV": 0}, "structure": {"cell": {"a": 4.597, "c": 2.953}, "sites": [["Ti", "2a", 0, 0, 0], ["O", "4f", 0.3046, 0.3046, 0]], "relaxed_in": "r²SCAN", "starting_structure": "a measured one from the Crystallography Open Database"}, "notes_on_the_results": {"notes": ["Band gap in LAK, by VASP, on the structure that r²SCAN gave: 2.33 eV, direct, at Γ.", "Band gap in r²SCAN itself, by our DFT code in the ground state: 2.22 eV, direct, at Γ."]}, "run_times": {"this_calculation": ["VASP, LAK ground state and band-edge search (6 atoms, 144 k-points): 83 s on 16 vCPUs (Intel Xeon)."]}}